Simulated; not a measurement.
{"formula": "Na2FeInO4", "space_group": "P2/m", "property": "relaxed structure and formation energy", "method": {"name": "r²SCAN+U (U = 2.5 eV on Fe)", "program": "dft", "known_error": "On oxides and halides with a U in our tests, it missed measured formation enthalpies by 0.03 eV per atom and volumes by 1% on average. Its competing phases and elements may have used any of our builds. Put on one zero, their energies agreed within 0.13 meV per atom in nine of ten, but about one magnetic run in fifty ended in another state."}, "notes": ["A learned potential took the relaxation's first steps, and DFT finished it. No distortion of lower symmetry was looked for, except any that an order of spins or orbitals brings, so the crystal may be unstable against one.", "The hull is built from a list of measured and predicted phases of these elements, in the same method. Most of those were relaxed by a learned potential and then loosely by DFT, which in a few left the potential's cell as it was.", "The energies of the metals with a U, and of O₂, F₂ and Cl₂, each have a shift that is fitted to measured formation enthalpies.", "A label such as Na1 counts that element's sites, in the structure's order.", "The formation energy is relative to bcc Na, Fe's fitted energy, tetragonal In and O₂'s fitted energy.", "Our list of phases has no other structure of this formula, so none was compared.", "Its gap is called direct or indirect in the zone of the magnetic cell, which is twice as large as the crystal's primitive cell and folds its bands.", "In our tests on oxides, the gap in r²SCAN with a U missed measured ones by 0.5 eV on average, and was about as often too wide as too narrow.", "r²SCAN+U can choose the wrong magnetic order, or give one to a crystal that really has none."], "caution": "Some of these results are doubtful; see the notes after them.", "structure": {"cell": {"a": 5.449, "b": 3.137, "c": 5.69, "beta": 108.66}, "sites": [["Na", "1a", 0, 0, 0], ["Na", "1e", 0.5, 0.5, 0], ["Fe", "1f", 0, 0.5, 0.5], ["In", "1g", 0.5, 0, 0.5], ["O", "2m", 0.2227, 0, 0.7061], ["O", "2n", 0.2488, 0.5, 0.2898]], "relaxed_in": "r²SCAN+U (U = 2.5 eV on Fe)", "before_relaxation": {"source": "a calculated one from the Alexandria database", "space_group": "P2/m", "cell": {"a": 5.521, "b": 3.17, "c": 5.785, "beta": 108.62}, "sites": [["Na", "1a", 0, 0, 0], ["Na", "1e", 0.5, 0.5, 0], ["Fe", "1f", 0, 0.5, 0.5], ["In", "1g", 0.5, 0, 0.5], ["O", "2m", 0.2206, 0, 0.7046], ["O", "2n", 0.2482, 0.5, 0.2906]]}}, "values": {"formation_energy_eV_per_atom": -1.85, "energy_above_hull_meV_per_atom": 26, "band_gap_eV": 2.25, "gap_is_direct": false, "least_direct_gap_eV": 2.26, "density_g_per_cm3": 5.06, "volume_Å3_per_atom": 11.52, "magnetic_order": "antiferromagnetic", "kind_of_order_is_decided_in_this_method": true, "net_moment_μB_per_formula_unit": 0.0, "dimensions_of_bonding": 3, "is_polar": false, "nearest_neighbours_Å": {"Fe–O": 2.07, "In–O": 2.17, "Na–O": 2.36}, "neighbours": {"Na1": "6 O at 2.36 Å [NaO₆ octahedron, angles 79 to 101°]", "Na2": "6 O (4 at 2.43 and 2 at 2.46 Å) [NaO₆ octahedron, angles 80 to 100°]", "Fe": "6 O (2 at 2.07 and 4 at 2.10 Å) [FeO₆ octahedron, angles 83 to 97°]", "In": "6 O (4 at 2.17 and 2 at 2.19 Å) [InO₆ octahedron, angles 83 to 97°]", "O1": "2 Fe at 2.10 Å, 1 In at 2.19 Å and 3 Na (1 at 2.36 and 2 at 2.43 Å)", "O2": "1 Fe at 2.07 Å, 2 In at 2.17 Å and 3 Na (2 at 2.36 and 1 at 2.46 Å)"}, "shortest_distances_of_other_pairs_Å": {"Na–Na": 3.14, "Fe–Fe": 3.14, "In–In": 3.14, "Fe–In": 3.14, "Na–Fe": 3.25, "Na–In": 3.25}, "lowest_mixture_of_other_formulas": [{"formula": "NaFeO2", "space_group": "R-3m", "share_of_atoms": 0.5, "formation_energy_eV_per_atom": -1.797, "structure_is_from": "the Materials Project"}, {"formula": "NaInO2", "space_group": "R-3m", "share_of_atoms": 0.5, "formation_energy_eV_per_atom": -1.954, "structure_is_from": "the Materials Project"}], "energy_above_that_mixture_meV_per_atom": 26}, "notes_on_the_results": {"notes": ["Through its 6 O, Na1 shares edges with 6 Na, 4 Fe and 2 In, and corners with 6 In. Through its 6 O, Na2 shares edges with 6 Na, 2 Fe and 4 In, and corners with 6 Fe. Through its 6 O, Fe shares edges with 6 Na, 2 Fe and 4 In, and corners with 6 Na. Through its 6 O, In shares edges with 6 Na, 4 Fe and 2 In, and corners with 6 Na.", "In rougher runs, whose k-points may differ, another magnetic order lies only 3.0 meV per Fe above the one that is given, and has a gap in r²SCAN+U that is about 0.4 eV wider.", "Occupations of the d shells' natural orbitals, out of 1 for each spin, with U = 2.5 eV on Fe: Fe, majority 1.00 × 3, 0.99 × 2 and minority 0.28, 0.27, 0.08, 0.07 × 2."]}, "run_times": {"relaxation_and_ground_state": ["The learned potential PET-OMat, first guess at the structure, which DFT may not use (8 atoms): 9 s on 4 vCPUs (AMD EPYC).", "r²SCAN+U single point, 15 runs: from 6 s (8 atoms, 96 k-points, light settings) to 28 s (8 atoms, 384 k-points, spin-polarised) on 4 vCPUs (Intel Xeon), summing to 3.4 min.", "r²SCAN+U single point, 3 runs (spin-polarised): from 8 s (16 atoms, 192 k-points) to 13 s (32 atoms, 30 k-points, light settings) on 16 vCPUs (Intel Xeon), summing to 31 s.", "r²SCAN+U relaxation (8 atoms, 96 k-points, spin-polarised, 6 steps): 12 s on 16 vCPUs (Intel Xeon).", "r²SCAN+U single point with band energies, 2 runs (16 atoms, 192 k-points, spin-polarised): 12 s (bands at 38 k-points) and 32 s (bands at 120 k-points) on 16 vCPUs (Intel Xeon).", "Together these used 37 vCPU-minutes."]}}